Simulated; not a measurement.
{"formula": "YTi4N6", "space_group": "Cmcm", "property": "orbital make-up of the electronic states", "method": {"name": "r²SCAN, with Löwdin's projections of the states", "program": "our DFT code", "known_error": "In our tests on 61 crystals, our DFT code and VASP agreed within 0.05 eV on a centre and 1 point on a share nine times in ten, but another choice of orbitals often changes a share by 10 to 60% of itself, and typically moves a centre by 0.1 eV, or by 0.3 for an early metal's d and 0.7 for a metal's p."}, "notes": ["Our DFT code projects the states on free atoms' orbitals, made orthogonal by Löwdin's method, and our own script averages over energy, so counts and shares are approximate.", "A shell's centre is the mean energy of the middle 80% of its filled states, over all its element's atoms, and its marks are the means around their 10% and 90% points. Its count includes its share of the bonds, so a formally empty shell has one too.", "What a shell has below the lowest energy that is counted, as in the 2s bands of N, O and F, is left out, so its count can be short.", "Energies are from the Fermi level, and states are counted down to −12 eV. A shell may have gaps between its marks, so its centre is a mean and needn't be a level. Weight in a distant band can pull a mark far out, and the centre too.", "Densities of states are of both spins, and are converged to about 5%, except beside narrow peaks and in dips. Those at the Fermi level are averaged over about 0.1 eV, so beside a steep edge they take in its tail.", "The rest of the states lies in shells that aren't named, such as most elements' outer s, or in no orbital, as between the atoms. Most metals' empty p shells aren't projected on, so their neighbours' counts and shares take in part of that weight.", "The d shell of Y is wide enough to take in part of the neighbours' states, so its weight in the filled states and at the Fermi level can be too high."], "values": {"filled_shells": {"Y 4d": {"electrons_per_atom": 1.4, "centre_eV": -4.22, "lower_mark_eV": -5.9, "upper_mark_eV": -2.5}, "Ti 3d": {"electrons_per_atom": 2.2, "centre_eV": -4.43, "lower_mark_eV": -6.2, "upper_mark_eV": -1.8}, "N 2p": {"electrons_per_atom": 4.1, "centre_eV": -4.32, "lower_mark_eV": -6.1, "upper_mark_eV": -2.5}}, "states_at_the_fermi_level_per_eV_per_atom": 0.16, "mean_states_per_eV_per_atom_in_ranges_from_the_fermi_level": {"−1.5 to 0 eV": 0.06, "−0.3 to 0 eV": 0.11, "0 to 0.3 eV": 0.27, "0 to 1.5 eV": 0.53}, "shares_at_the_fermi_level_percent": {"Ti 3d": 79, "N 2p": 16, "Y 4d": 3, "the rest": 2}, "states_at_the_fermi_level_per_eV_per_atom_of_its_element": {"Y 4d": 0.054, "Ti 3d": 0.35, "N 2p": 0.046}}, "structure": {"cell": {"a": 3.016, "b": 9.947, "c": 15.403}, "sites": [["Y", "4c", 0, 0.1511, 0.25], ["Ti", "8f", 0, 0.1072, 0.6338], ["Ti", "8f", 0, 0.3706, 0.5488], ["N", "4a", 0, 0, 0], ["N", "4c", 0, 0.8276, 0.25], ["N", "8f", 0, 0.2679, 0.0837], ["N", "8f", 0, 0.4659, 0.6556]], "relaxed_in": "r²SCAN", "starting_structure": "a calculated one from the Alexandria database"}, "ground_state": {"method": "r²SCAN", "program": "our DFT code", "energy_above_hull_meV_per_atom": 0, "magnetic_order": "none"}, "notes_on_the_results": {"notes": ["Within 1.5 eV of the Fermi level the density of states, per eV and atom and averaged over about 0.1 eV, is highest (0.94) at +1.40 eV. Within 1.5 eV of the Fermi level it is lowest (0.020) at −1.35 eV."]}, "run_times": {"this_property": ["Our DFT code, r²SCAN single point with density of states (22 atoms, 432 k-points, 2,645-point k-mesh for the density of states): 77 s on 16 vCPUs (AMD EPYC)."]}}